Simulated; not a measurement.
{"material": "amorphous SiO₂/largely crystalline HfO₂ with an oxide layer of 50% Nb and 50% Ti", "family": "dipole layers between amorphous silica and largely crystalline hafnia", "design": {"dopant": "Nb", "codopant": "Ti", "share": 50}, "added_cations_1e14_per_cm2": {"Nb": 3.63, "Ti": 3.63}, "method": "Learned potentials made this structure. NEP89 quenched the two films, and PET-MAD relaxed them, and then, with every mass set to 25 u, melted the middle of the stack at 5000 K, held it at 3200 K for 4.5 ps, cooled it to 1400 K in 9 ps and then to 100 K, and relaxed it. r²SCAN at 500 eV (PAW, Γ point, dipole correction) then relaxed it for up to 12 steps, towards 0.12 eV/Å. Atoms tagged 0 stayed where the potentials put them, and those tagged 2 moved as one body. The undoped stacks' and crystalline oxides' values were calculated beforehand in the DFT code, with the same PAW files. A threshold shift is the vacuum step of a blank, which is the same stack with a layer of HfO₂, less this stack's.", "check_against_measurements": "This method missed its check: for six elements, differences between mean shifts were 0.32 V off, where 0.25 was allowed and predicting no change gives 0.44. That supports a large change's direction, and not its size. The other quantities are unchecked. No measured shift was compared for Nb. Measured with Ti alone, in other stacks: about +0.25 V for 1 nm of its oxide (Maeng et al., Applied Physics Letters 96, 082905, 2010).", "limits": "There is no silicon channel, gate metal or fixed charge, and the layer was put at the interface by hand. The potentials have no explicit long-range electrostatics. PET-MAD's energies favour large dipoles more than r²SCAN's do, so it probably exaggerates differences between layers. The slab's free faces can set its gap. The melt's height is fixed by an assumed volume for each oxide, which the added thickness mostly repeats.", "note": "This is one small glass. Its step scatters from glass to glass by 0.6 to 1.2 V, depending on the layer, so only the mean of many is a prediction. A state's shares are as the DFT code divides it among the atoms, and another division would give other shares.", "zero_of_the_shifts": "The blank only adds HfO₂ to HfO₂, which should shift nothing, yet its vacuum step lies 0.26 ± 0.05 V from that of the stack with no layer, for an unknown cause. So the zero of these shifts is unsure by about that much, and those from the blank were mostly more negative than the measured ones. This layer's mean shift is negative from the blank and positive from the stack with no layer, so the calculation doesn't show which way it moves a threshold.", "threshold_shift_of_all_cells_V": {"mean": -0.101, "standard_error": 0.06, "cells": 127, "mean_from_the_stack_with_no_layer": 0.162}, "r2SCAN": {"vacuum_step_hafnia_less_silica_eV": -1.44, "slab_gap_eV": 3.09, "highest_filled_state_shares": {"O": 0.95, "Si": 0.0, "Hf": 0.05, "Nb": 0.0, "Ti": 0.0}, "lowest_empty_state_shares": {"O": 0.31, "Si": 0.01, "Hf": 0.02, "Nb": 0.41, "Ti": 0.25}, "threshold_shift_V": 0.489, "largest_force_left_eV_per_angstrom": 0.08, "dopants": {"Nb": {"effective_coordination_number": 5.15, "oxygen_bond_angstrom": 1.96, "share_of_its_oxygens_on_Si": 0.24, "share_of_its_oxygens_on_Hf": 0.48}, "Ti": {"effective_coordination_number": 4.26, "oxygen_bond_angstrom": 1.855, "share_of_its_oxygens_on_Si": 0.22, "share_of_its_oxygens_on_Hf": 0.39}}, "Si_O_Si_bridges": 42, "oxygens_on_one_Si": 12, "O_O_bonds": 0}, "structure_from_the_learned_potentials": {"cell_angstrom": [10.5, 10.5, 29.0], "elements": "O O O O Si O O Si O O O Si O O Si O O Si O O O O O O O O O O Si O Si O Si O O Si O Si O O O O Si O Si O O Si O O Si Si Si O O Si O O O O O Si Si O Si Si O Si Si Si O O O O O O O O O O Hf Hf Hf Hf Hf O Hf O O Hf Hf O O O O O O O O Hf O O O Hf Hf O Hf O O Hf Hf O Hf O O Hf O O O O O O Hf O O Hf Hf Hf O O Hf Hf Hf O Hf O O O O O O O O O O O O O O O O Nb O O Ti O Ti Nb O Ti O O O O O Ti Nb Nb O O", "tags": "01000010101100001000110010110110011101110110101010101000111111100011011021212121222121112212122222112212122111122221211112211211211122221111122111111111111111111111111111", "positions_angstrom": [[1.927, 1.31, 7.538], [7.867, 8.923, 12.006], [3.949, 4.829, 5.766], [0.362, 1.265, 5.417], [1.901, 1.433, 5.905], [4.692, 8.739, 5.282], [6.127, 6.872, 11.798], [2.369, 4.428, 5.896], [1.865, 0.792, 12.708], [0.579, 6.617, 7.34], [9.308, 3.716, 11.35], [5.35, 5.551, 11.221], [9.398, 4.539, 7.118], [5.057, 4.369, 7.967], [8.849, 8.543, 5.962], [2.846, 0.21, 5.39], [1.113, 6.207, 13.429], [0.757, 1.27, 8.654], [10.086, 7.746, 5.241], [2.122, 8.178, 5.761], [9.619, 0.451, 11.858], [8.638, 6.382, 12.27], [7.41, 8.107, 5.329], [7.438, 3.297, 8.343], [5.364, 2.52, 9.931], [5.612, 6.641, 6.576], [4.795, 8.217, 9.708], [2.274, 7.94, 9.718], [5.364, 5.053, 6.536], [1.354, 3.877, 11.841], [1.228, 2.016, 16.317], [6.166, 9.104, 7.4], [8.04, 3.655, 6.866], [0.986, 9.091, 11.703], [0.207, 4.947, 9.472], [8.811, 8.409, 9.116], [9.86, 1.13, 7.85], [0.494, 10.351, 12.59], [4.235, 0.619, 11.45], [0.663, 2.43, 9.755], [2.357, 2.89, 5.343], [8.446, 9.909, 9.65], [7.634, 7.392, 11.496], [6.804, 4.389, 6.055], [3.493, 0.624, 12.895], [1.598, 4.3, 7.352], [3.346, 7.619, 12.094], [5.981, 8.136, 6.093], [6.938, 0.811, 11.262], [1.528, 5.65, 5.142], [5.495, 1.01, 10.496], [9.491, 1.085, 6.262], [6.058, 3.715, 9.098], [8.904, 10.156, 5.811], [3.611, 9.394, 7.588], [0.962, 7.053, 5.823], [4.841, 4.806, 12.547], [10.273, 8.058, 9.656], [7.818, 7.374, 9.87], [1.076, 10.373, 9.434], [6.403, 4.793, 10.263], [8.234, 10.319, 11.225], [3.584, 7.451, 10.501], [8.875, 8.168, 7.536], [4.966, 9.235, 8.479], [0.256, 5.11, 7.856], [4.031, 5.897, 10.332], [0.245, 3.75, 10.597], [3.306, 9.262, 5.989], [1.047, 8.905, 10.1], [5.372, 0.129, 9.171], [8.444, 2.309, 6.042], [2.494, 6.734, 23.796], [4.194, 0.346, 18.355], [2.49, 1.484, 23.799], [5.083, 0.265, 16.006], [5.992, 9.174, 23.855], [9.48, 2.811, 19.668], [4.239, 1.524, 21.845], [7.827, 8.307, 18.199], [9.493, 5.362, 22.325], [4.242, 2.777, 23.429], [0.744, 8.026, 23.426], [0.722, 1.965, 19.795], [7.741, 8.027, 23.426], [1.262, 5.54, 18.092], [0.772, 6.884, 19.581], [7.62, 0.399, 18.137], [7.742, 1.526, 21.844], [0.743, 2.776, 23.427], [2.332, 9.885, 18.347], [2.493, 9.174, 23.858], [2.506, 8.153, 19.598], [0.744, 4.248, 22.038], [0.738, 1.525, 21.843], [2.493, 3.925, 23.856], [9.491, 6.731, 23.797], [7.74, 6.776, 21.842], [0.058, 9.861, 14.042], [8.362, 1.518, 16.482], [5.991, 6.733, 23.797], [9.493, 3.922, 23.85], [5.57, 8.295, 19.407], [2.495, 0.112, 22.33], [9.43, 9.633, 18.595], [5.992, 1.484, 23.799], [5.992, 5.363, 22.326], [3.705, 8.735, 17.185], [4.234, 1.83, 13.719], [7.924, 6.817, 19.704], [4.313, 1.734, 19.782], [7.742, 9.499, 22.039], [5.992, 0.113, 22.329], [9.493, 9.171, 23.85], [5.993, 3.924, 23.853], [7.732, 1.807, 19.739], [4.24, 6.774, 21.84], [9.648, 8.1, 19.895], [6.063, 5.689, 20.142], [0.565, 0.416, 18.601], [6.156, 8.518, 16.294], [4.242, 4.247, 22.039], [4.242, 8.025, 23.427], [4.201, 5.596, 18.258], [7.412, 5.833, 17.93], [7.743, 2.777, 23.427], [5.864, 9.693, 18.057], [6.016, 4.292, 18.437], [4.242, 9.497, 22.04], [2.497, 5.624, 20.221], [4.192, 6.978, 19.768], [0.221, 8.881, 15.728], [9.494, 0.112, 22.327], [0.746, 9.499, 22.04], [2.493, 5.362, 22.326], [7.742, 4.249, 22.038], [5.992, 0.451, 20.151], [9.513, 5.666, 20.134], [0.664, 8.507, 17.795], [2.526, 0.476, 20.181], [9.369, 10.166, 16.537], [9.493, 1.48, 23.799], [0.741, 6.773, 21.842], [4.277, 3.147, 18.204], [2.482, 3.095, 20.061], [3.916, 9.816, 13.781], [10.12, 2.226, 16.211], [9.209, 0.299, 20.248], [2.238, 8.21, 15.052], [6.74, 6.087, 15.35], [3.119, 5.168, 14.32], [5.436, 5.126, 14.372], [1.591, 2.797, 17.764], [9.224, 7.524, 15.822], [2.724, 6.986, 13.717], [6.069, 3.032, 20.009], [5.364, 1.834, 15.132], [2.637, 4.348, 18.588], [7.368, 2.872, 17.752], [7.59, 7.198, 16.522], [4.579, 7.141, 14.576], [7.073, 4.338, 13.536], [5.225, 3.713, 15.587], [1.769, 2.922, 15.046], [10.041, 4.259, 14.013], [8.685, 4.652, 12.826], [1.414, 4.312, 13.705], [4.297, 8.861, 15.412], [7.147, 1.656, 14.941], [1.796, 0.469, 16.396]]}, "structure_after_r2SCAN": {"cell_angstrom": [10.5, 10.5, 29.0], "elements": "O O O O Si O O Si O O O Si O O Si O O Si O O O O O O O O O O Si O Si O Si O O Si O Si O O O O Si O Si O O Si O O Si Si Si O O Si O O O O O Si Si O Si Si O Si Si Si O O O O O O O O O O Hf Hf Hf Hf Hf O Hf O O Hf Hf O O O O O O O O Hf O O O Hf Hf O Hf O O Hf Hf O Hf O O Hf O O O O O O Hf O O Hf Hf Hf O O Hf Hf Hf O Hf O O O O O O O O O O O O O O O O Nb O O Ti O Ti Nb O Ti O O O O O Ti Nb Nb O O", "tags": "01000010101100001000110010110110011101110110101010101000111111100011011021212121222121112212122222112212122111122221211112211211211122221111122111111111111111111111111111", "positions_angstrom": [[1.927, 1.31, 7.538], [7.794, 8.969, 11.938], [3.949, 4.829, 5.766], [0.362, 1.265, 5.417], [1.901, 1.433, 5.905], [4.692, 8.739, 5.282], [6.059, 6.882, 11.795], [2.369, 4.428, 5.896], [1.729, 1.001, 12.521], [0.579, 6.617, 7.34], [9.222, 3.698, 11.272], [5.286, 5.575, 11.158], [9.398, 4.539, 7.118], [5.057, 4.369, 7.967], [8.849, 8.543, 5.962], [2.846, 0.21, 5.39], [0.941, 6.384, 13.312], [0.757, 1.27, 8.654], [10.086, 7.746, 5.241], [2.122, 8.178, 5.761], [9.543, 0.514, 11.666], [8.603, 6.431, 12.157], [7.41, 8.107, 5.329], [7.438, 3.297, 8.343], [5.325, 2.558, 9.892], [5.612, 6.641, 6.576], [4.754, 8.241, 9.71], [2.187, 7.938, 9.685], [5.364, 5.053, 6.536], [1.278, 3.981, 11.771], [1.011, 2.273, 16.161], [6.166, 9.104, 7.4], [8.04, 3.655, 6.866], [0.968, 9.173, 11.712], [0.165, 4.98, 9.46], [8.731, 8.436, 9.098], [9.86, 1.13, 7.85], [0.406, 10.504, 12.452], [4.134, 0.713, 11.36], [0.647, 2.45, 9.732], [2.357, 2.89, 5.343], [8.311, 9.939, 9.561], [7.555, 7.434, 11.443], [6.804, 4.389, 6.055], [3.343, 0.824, 12.763], [1.598, 4.3, 7.352], [3.285, 7.672, 12.029], [5.981, 8.136, 6.093], [6.851, 0.847, 11.241], [1.528, 5.65, 5.142], [5.43, 1.054, 10.449], [9.491, 1.085, 6.262], [6.061, 3.731, 9.085], [8.904, 10.156, 5.811], [3.611, 9.394, 7.588], [0.962, 7.053, 5.823], [4.707, 4.832, 12.458], [10.162, 8.114, 9.74], [7.7, 7.41, 9.815], [1.054, 10.376, 9.43], [6.382, 4.819, 10.25], [8.138, 10.361, 11.131], [3.517, 7.473, 10.446], [8.875, 8.168, 7.536], [4.966, 9.235, 8.479], [0.256, 5.11, 7.856], [3.984, 5.932, 10.253], [0.17, 3.763, 10.552], [3.306, 9.262, 5.989], [0.986, 8.92, 10.11], [5.355, 0.142, 9.147], [8.444, 2.309, 6.042], [2.211, 7.177, 23.555], [3.928, 0.74, 18.16], [2.207, 1.928, 23.558], [4.853, 0.574, 15.861], [5.708, 9.617, 23.614], [9.216, 3.201, 19.387], [3.956, 1.967, 21.604], [7.585, 8.668, 17.989], [9.209, 5.806, 22.084], [3.959, 3.221, 23.188], [0.46, 8.469, 23.186], [0.457, 2.363, 19.545], [7.458, 8.47, 23.185], [0.973, 5.885, 17.848], [0.486, 7.287, 19.34], [7.375, 0.762, 17.919], [7.458, 1.97, 21.603], [0.459, 3.219, 23.186], [2.092, 10.247, 18.198], [2.209, 9.618, 23.617], [2.246, 8.55, 19.435], [0.46, 4.691, 21.798], [0.455, 1.969, 21.602], [2.209, 4.369, 23.615], [9.208, 7.174, 23.556], [7.456, 7.22, 21.601], [-0.072, 10.135, 13.914], [8.142, 1.834, 16.268], [5.707, 7.176, 23.556], [9.209, 4.365, 23.609], [5.354, 8.675, 19.245], [2.211, 0.556, 22.089], [9.16, 10.0, 18.412], [5.708, 1.928, 23.558], [5.709, 5.806, 22.085], [3.543, 9.056, 17.105], [4.054, 2.059, 13.57], [7.627, 7.203, 19.472], [4.035, 2.161, 19.545], [7.458, 9.943, 21.798], [5.709, 0.556, 22.088], [9.209, 9.614, 23.609], [5.709, 4.368, 23.612], [7.464, 2.215, 19.49], [3.957, 7.218, 21.599], [9.37, 8.496, 19.725], [5.769, 6.082, 19.896], [0.306, 0.753, 18.427], [5.942, 8.85, 16.109], [3.958, 4.691, 21.798], [3.958, 8.468, 23.186], [3.918, 5.984, 18.005], [7.132, 6.198, 17.694], [7.459, 3.221, 23.186], [5.604, 10.08, 17.895], [5.738, 4.658, 18.16], [3.959, 9.941, 21.799], [2.225, 6.037, 19.971], [3.934, 7.374, 19.517], [0.027, 9.181, 15.605], [9.21, 0.556, 22.086], [0.463, 9.942, 21.799], [2.209, 5.806, 22.086], [7.458, 4.692, 21.797], [5.727, 0.86, 19.902], [9.232, 6.068, 19.886], [0.422, 8.822, 17.665], [2.259, 0.908, 19.959], [9.139, 10.485, 16.348], [9.209, 1.924, 23.558], [0.458, 7.217, 21.601], [3.988, 3.529, 17.96], [2.212, 3.526, 19.857], [3.689, 10.018, 13.672], [9.916, 2.509, 15.999], [8.916, 0.715, 20.02], [2.029, 8.426, 14.988], [6.62, 6.43, 15.069], [2.983, 5.41, 14.206], [5.287, 5.39, 14.216], [1.348, 3.089, 17.588], [9.039, 7.837, 15.664], [2.519, 7.202, 13.641], [5.798, 3.44, 19.752], [5.155, 2.128, 15.001], [2.36, 4.748, 18.368], [7.098, 3.215, 17.5], [7.375, 7.539, 16.301], [4.387, 7.386, 14.512], [6.95, 4.513, 13.449], [5.091, 4.037, 15.488], [1.664, 3.128, 14.924], [9.928, 4.387, 13.892], [8.561, 4.706, 12.706], [1.287, 4.504, 13.589], [4.095, 9.1, 15.305], [6.921, 1.908, 14.74], [1.541, 0.712, 16.245]]}, "run_times": ["melt and quench of 2 cells with the learned potential PET-MAD, 64 runs (170 atoms): 3,146 to 6,176 s each on 4 vCPUs (AMD EPYC, Intel Xeon).", "r²SCAN relaxation, 128 runs (170 atoms): 121 to 944 s each on 16 vCPUs (AMD EPYC, Intel Xeon).", "HSE06 single point, 4 runs (170 atoms): 525 to 1,645 s each on 16 vCPUs (AMD EPYC, Intel Xeon)."]}